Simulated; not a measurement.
{"formula": "Rb2BaNpS4", "space_group": "P2/m", "property": "relaxed structure and formation energy", "method": {"name": "r²SCAN+rVV10", "program": "dft", "known_error": "On compounds of Pa to Cm in our tests, with or without rVV10, it missed over 50 measured formation enthalpies by 0.07 to 0.08 eV per atom and 147 volumes by 2.2% on average."}, "notes": ["A learned potential took the relaxation's first steps, and DFT finished it. No distortion of lower symmetry was looked for, except any that an order of spins or orbitals brings, so the crystal may be unstable against one.", "The values with spin–orbit coupling rest on a further run, with no atom moved and the spins started along c. All the others leave it out. With Pa to Cm we haven't tested the coupling's effect on the formation energy against measurement, and it can differ much between functionals and between programs.", "The hull is built from a list of measured and predicted phases of these elements, in the same method. Most of those were relaxed by a learned potential and then loosely by DFT, which in a few left the potential's cell as it was.", "In our tests the cohesive energies of Th to Cm missed by up to 1 eV per atom.", "A label such as Rb1 counts that element's sites, in the structure's order.", "The formation energy is relative to bcc Rb, bcc Ba, α-Np and orthorhombic S₈.", "Our list of phases has no other structure of this formula, so none was compared.", "A partly filled 5f shell has several states in r²SCAN, and a calculation can end in one that is up to 0.1 eV per atom above the lowest, with another gap and another ranking of the magnetic orders.", "The moments on neptunium are the spins alone, without the orbital moment, which opposes the spin and is usually as large or larger. The real moments on neptunium, and their order, may be quite different, or they may vanish.", "Neptunium has no stable isotope, so this crystal is radioactive.", "r²SCAN+rVV10 can choose the wrong magnetic order, or give one to a crystal that really has none."], "caution": "Some of these results are doubtful; see the notes after them.", "values": {"formation_energy_eV_per_atom": -1.873, "energy_above_hull_meV_per_atom": 37, "cohesive_energy_eV_per_atom": 4.51, "band_gap_eV": 0.87, "gap_is_direct": false, "least_direct_gap_eV": 0.99, "density_g_per_cm3": 4.54, "volume_Å3_per_atom": 30.77, "magnetic_order": "ferromagnetic", "kind_of_order_is_decided_in_this_method": false, "net_moment_μB_per_formula_unit": 3.0, "formation_energy_with_spin_orbit_eV_per_atom": -1.883, "band_gap_with_spin_orbit_eV": 0.95, "dimensions_of_bonding": 3, "is_polar": false, "nearest_neighbours_Å": {"Np–S": 2.67, "Ba–S": 3.08, "Rb–S": 3.25}, "neighbours": {"Rb1": "6 S (4 at 3.48 and 2 at 3.64 Å) [RbS₆ octahedron, angles 75 to 105°]", "Rb2": "6 S (4 at 3.25 and 2 at 3.27 Å) [RbS₆ octahedron, angles 74 to 106°]", "Ba": "6 S (4 at 3.08 and 2 at 3.11 Å) [BaS₆ octahedron, angles 76 to 104°]", "Np": "6 S (2 at 2.67 and 4 at 2.81 Å) [NpS₆ octahedron, angles 81 to 99°]", "S1": "1 Np at 2.67 Å, 2 Ba at 3.08 Å and 3 Rb (2 at 3.25 and 1 at 3.64 Å)", "S2": "2 Np at 2.81 Å (99° apart), 1 Ba at 3.11 Å and 3 Rb (1 at 3.27 and 2 at 3.48 Å)"}, "lowest_mixture_of_other_formulas": [{"formula": "Rb2NpS3", "space_group": "C2/m", "share_of_atoms": 0.75, "formation_energy_eV_per_atom": -1.73, "structure_is_from": "Alexandria"}, {"formula": "BaS", "space_group": "Fm-3m", "share_of_atoms": 0.25, "formation_energy_eV_per_atom": -2.448, "structure_is_from": "the Materials Project"}], "energy_above_that_mixture_meV_per_atom": 37}, "structure": {"cell": {"a": 7.663, "b": 4.262, "c": 7.925, "beta": 107.99}, "sites": [["Rb", "1a", 0, 0, 0], ["Rb", "1e", 0.5, 0.5, 0], ["Ba", "1f", 0, 0.5, 0.5], ["Np", "1g", 0.5, 0, 0.5], ["S", "2m", 0.2771, 0, 0.7009], ["S", "2n", 0.2954, 0.5, 0.3055]], "relaxed_in": "r²SCAN+rVV10", "before_relaxation": {"source": "a calculated one from the Alexandria database", "space_group": "P2/m", "cell": {"a": 7.69, "b": 4.303, "c": 8.062, "beta": 108.14}, "sites": [["Rb", "1a", 0, 0, 0], ["Rb", "1e", 0.5, 0.5, 0], ["Ba", "1f", 0, 0.5, 0.5], ["Np", "1g", 0.5, 0, 0.5], ["S", "2m", 0.2793, 0, 0.6993], ["S", "2n", 0.2999, 0.5, 0.3093]]}}, "notes_on_the_results": {"notes": ["Another state ties with parallel spins, which are shown by convention.", "Through its 6 S, Ba shares edges with 2 Ba and 4 Np. Through its 6 S, Np shares edges with 4 Ba and 2 Np. That count leaves out Rb.", "The magnetic order is undecided, since the lowest states are too close to rank with confidence.", "The band gap is indirect, from the zone-boundary point k = (0.5, 0.5, −0.5) to the zone-boundary point k = (0, 0.5, 0). Both edges of the gap belong to the majority spin. The least direct gap within one spin lies at the zone-boundary point k = (0.5, 0.5, 0). r²SCAN puts the filled 5f levels of neptunium too high and the empty ones too low, so the real gap may be much wider than r²SCAN's. Here k is in the reciprocal axes of the conventional cell."]}, "run_times": {"relaxation_and_ground_state": ["The learned potential PET-OMat, first guess at the structure, which DFT may not use (8 atoms): 8 s on 4 vCPUs (AMD EPYC).", "r²SCAN+rVV10 single point, 11 runs (8 atoms): from 10 s (54 k-points, light settings) to 54 s (72 k-points, spin-polarised, light settings) on 4 vCPUs, summing to 6.4 min.", "r²SCAN+rVV10 single point, 15 runs (spin-polarised): from 15 s (16 atoms, 3×3×3 k-mesh, light settings) to 73 s (16 atoms, 80 k-points) on 16 vCPUs, summing to 9.3 min.", "r²SCAN+rVV10 relaxation (8 atoms, 80 k-points, spin-polarised, 6 steps): 91 s on 16 vCPUs (Intel Xeon).", "r²SCAN+rVV10 single point with band energies, 3 runs (8 atoms, spin-polarised): from 23 s (54 k-points, bands at 18 k-points) to 55 s (160 k-points, bands at 20 k-points) on 16 vCPUs (Intel Xeon), summing to 2.2 min.", "r²SCAN+rVV10+SOC single point with band energies (8 atoms, 54 k-points, bands at 18 k-points): 85 s on 16 vCPUs (Intel Xeon).", "Together these used 4.3 vCPU-hours."]}}